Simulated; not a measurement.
{"formula": "Rb2UB2O7", "space_group": "C2/c", "property": "electric field gradients and quadrupole couplings", "method": {"name": "r²SCAN", "program": "dft", "known_error": "In our tests on 74 crystals, 83 quadrupole couplings of various elements lay typically 10% from the measured ones, and within 25% four times in five, though small ones can be far off."}, "notes": ["The gradients are for atoms at rest. Vzz is the tensor's principal value of largest size. A coupling is the size of eQVzz/h, for the isotope's tabulated quadrupole moment Q (Stone, IAEA, INDC(NDS)-0833, 2021). A site's number counts its element's sites in the structure's order. The gradients are calculated with harder PAW data than usual, which can change the gradients at elements other than U by about a tenth.", "Spin–orbit coupling is left out, which can move the gradients at and beside U. In our tests it moved some heavy elements' by next to nothing, and Bi's in Bi₂Se₃ by over half.", "The remaining notes are on the crystal's structure and ground state.", "Where empty 5f levels set the gap, that in r²SCAN can be far narrower than a hybrid functional's, and we haven't tested it against measurement.", "With spin–orbit coupling a gap in r²SCAN is usually too narrow, so it needn't be nearer the real one than the gap without."], "caution": "Some of these results are doubtful; see the notes after them.", "values": {"sites": {"Rb": {"Vzz_1e21_V_per_m2": 3.74, "asymmetry": 0.53, "isotope": "87Rb", "quadrupole_coupling_size_MHz": 12.1, "highest_NQR_line_MHz": 6.32}, "U": {"Vzz_1e21_V_per_m2": 82.6, "asymmetry": 0.03, "Vzz_axis": "towards a neighbouring O"}, "B": {"Vzz_1e21_V_per_m2": 2.99, "asymmetry": 0.32, "isotope": "11B", "quadrupole_coupling_size_MHz": 2.93, "highest_NQR_line_MHz": 1.49}, "O1": {"Vzz_1e21_V_per_m2": 9.3, "asymmetry": 0.6, "isotope": "17O", "quadrupole_coupling_size_MHz": 5.76, "highest_NQR_line_MHz": 1.63}, "O2": {"Vzz_1e21_V_per_m2": -5.43, "asymmetry": 0.91, "isotope": "17O", "quadrupole_coupling_size_MHz": 3.36, "highest_NQR_line_MHz": 0.903}, "O3": {"Vzz_1e21_V_per_m2": 5.29, "asymmetry": 0.9, "isotope": "17O", "quadrupole_coupling_size_MHz": 3.27, "highest_NQR_line_MHz": 0.88}, "O4": {"Vzz_1e21_V_per_m2": 1.36, "asymmetry": 0.26, "isotope": "17O", "quadrupole_coupling_size_MHz": 0.842, "highest_NQR_line_MHz": 0.249}}}, "structure": {"cell": {"a": 12.62, "b": 5.249, "c": 12.735, "beta": 114.55}, "sites": [["Rb", "8f", 0.1034, 0.2202, 0.6548], ["U", "4c", 0.25, 0.25, 0], ["B", "8f", 0.0815, 0.2541, 0.3553], ["O", "4e", 0, 0.1574, 0.25], ["O", "8f", 0.1119, 0.4969, 0.8683], ["O", "8f", 0.1265, 0.0778, 0.4416], ["O", "8f", 0.1952, 0.3149, 0.111]], "relaxed_in": "r²SCAN", "starting_structure": "a guess, made by putting other elements into another crystal's structure, and relaxing or resizing it with learned potentials"}, "ground_state": {"method": "r²SCAN", "program": "dft", "energy_above_hull_meV_per_atom": 0, "magnetic_order": "none"}, "notes_on_the_results": {"notes": ["Among the atoms of U, Vzz lies along 2 different directions.", "Where the asymmetry is near 1, Vzz's sign and axis say little."]}, "run_times": {"this_property": ["r²SCAN single point with electric field gradients (24 atoms, 120 k-points, 800 eV cutoff): 21 s on 16 vCPUs (AMD EPYC)."]}}